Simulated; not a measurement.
{"formula": "CaGd4O7", "space_group": "P-1", "property": "relaxed structure and formation energy", "method": {"name": "r²SCAN", "program": "dft", "known_error": "On oxides and halides in our tests, it missed measured formation enthalpies by 0.07 eV per atom and volumes by 1% on average. Its competing phases and elements may have used any of our builds. Put on one zero, their energies agreed within 0.13 meV per atom in nine of ten, but about one magnetic run in fifty ended in another state."}, "notes": ["A learned potential took the relaxation's first steps, and DFT finished it. No distortion of lower symmetry was looked for, except any that an order of spins or orbitals brings, so the crystal may be unstable against one.", "The hull is built from a list of measured and predicted phases of these elements, in the same method. Most of those were relaxed by a learned potential and then loosely by DFT, which in a few left the potential's cell as it was.", "A label such as Ca1 counts that element's sites, in the structure's order.", "The formation energy is relative to fcc Ca, ferromagnetic hcp Gd and O₂ molecules.", "The gap in r²SCAN is typically 20 to 30% too narrow, by our tests.", "r²SCAN can choose the wrong magnetic order, or give one to a crystal that really has none."], "caution": "Some of these results are doubtful; see the notes after them.", "structure": {"cell": {"a": 7.196, "b": 9.155, "c": 11.588, "alpha": 72.28, "beta": 80.93, "gamma": 89.94}, "sites": [["Ca", "2i", 0.1108, 0.3251, 0.0625], ["Ca", "2i", 0.2894, 0.068, 0.3404], ["Gd", "2i", 0.0195, 0.7168, 0.4281], ["Gd", "2i", 0.0924, 0.8681, 0.1245], ["Gd", "2i", 0.1875, 0.504, 0.7394], ["Gd", "2i", 0.2109, 0.9357, 0.6552], ["Gd", "2i", 0.3086, 0.4917, 0.2628], ["Gd", "2i", 0.3905, 0.6738, 0.9382], ["Gd", "2i", 0.4055, 0.1326, 0.8735], ["Gd", "2i", 0.4835, 0.2844, 0.571], ["O", "2i", 0.0268, 0.4744, 0.3858], ["O", "2i", 0.0496, 0.9735, 0.2837], ["O", "2i", 0.1075, 0.5863, 0.101], ["O", "2i", 0.1271, 0.1164, 0.9984], ["O", "2i", 0.1771, 0.7107, 0.8104], ["O", "2i", 0.194, 0.2641, 0.73], ["O", "2i", 0.2474, 0.8178, 0.5074], ["O", "2i", 0.2509, 0.1795, 0.4972], ["O", "2i", 0.3088, 0.7356, 0.2727], ["O", "2i", 0.3344, 0.2919, 0.1873], ["O", "2i", 0.3775, 0.8814, 0.9992], ["O", "2i", 0.4061, 0.4203, 0.9021], ["O", "2i", 0.4408, 0.0237, 0.7175], ["O", "2i", 0.4689, 0.5253, 0.6148]], "relaxed_in": "r²SCAN", "before_relaxation": {"source": "a calculated one from the Materials Project", "space_group": "P-1", "cell": {"a": 7.216, "b": 9.208, "c": 11.637, "alpha": 72.5, "beta": 80.99, "gamma": 89.95}, "sites": [["Ca", "2i", 0.1102, 0.3242, 0.0636], ["Ca", "2i", 0.2898, 0.0703, 0.3399], ["Gd", "2i", 0.0192, 0.7174, 0.4291], ["Gd", "2i", 0.0927, 0.8699, 0.1246], ["Gd", "2i", 0.1877, 0.5007, 0.7406], ["Gd", "2i", 0.2109, 0.9345, 0.6555], ["Gd", "2i", 0.3086, 0.4962, 0.2606], ["Gd", "2i", 0.3911, 0.6737, 0.9375], ["Gd", "2i", 0.4058, 0.1307, 0.8732], ["Gd", "2i", 0.4839, 0.2841, 0.5698], ["O", "2i", 0.0268, 0.4746, 0.3856], ["O", "2i", 0.05, 0.9755, 0.2831], ["O", "2i", 0.108, 0.5873, 0.101], ["O", "2i", 0.1274, 0.1164, 0.9978], ["O", "2i", 0.1781, 0.7094, 0.8095], ["O", "2i", 0.1938, 0.2624, 0.7302], ["O", "2i", 0.248, 0.819, 0.5065], ["O", "2i", 0.2505, 0.177, 0.4994], ["O", "2i", 0.3087, 0.7377, 0.2728], ["O", "2i", 0.3346, 0.2939, 0.1878], ["O", "2i", 0.3775, 0.8811, 0.9993], ["O", "2i", 0.4071, 0.42, 0.9025], ["O", "2i", 0.4407, 0.0216, 0.7185], ["O", "2i", 0.4691, 0.5246, 0.6151]]}}, "values": {"formation_energy_eV_per_atom": -3.599, "energy_above_hull_meV_per_atom": 38, "cohesive_energy_eV_per_atom": 6.77, "band_gap_eV": 4.09, "gap_is_direct": false, "least_direct_gap_eV": 4.14, "density_g_per_cm3": 7.23, "volume_Å3_per_atom": 14.94, "magnetic_order": "ferrimagnetic", "kind_of_order_is_decided_in_this_method": false, "net_moment_μB_per_formula_unit": 3.5, "dimensions_of_bonding": 3, "is_polar": false, "nearest_neighbours_Å": {"Gd–O": 2.15, "Ca–O": 2.2}, "neighbours": {"Ca1": "6 O at 2.25 to 2.59 Å [CaO₆ octahedron, uneven bonds, angles 80 to 106°]", "Ca2": "5 O at 2.20 to 2.49 Å [CaO₅ trigonal bipyramid]", "Gd1, Gd2, Gd7 and Gd8": "7 O at 2.26 to 2.75 Å", "Gd3, Gd5 and Gd6": "6 O at 2.22 to 2.58 Å [GdO₆ octahedron, uneven bonds, angles 79 to 110°; more O from 3.26 Å]", "Gd4": "5 O at 2.15 to 2.40 Å [GdO₅ trigonal bipyramid]", "O1 and O14": "4 Gd at 2.25 to 2.41 Å", "O2 and O13": "3 Gd at 2.15 to 2.46 Å and 1 Ca at 2.20 Å", "O3": "4 Gd (2 at 2.49, 1 at 2.54 and 1 at 2.68 Å) and 2 Ca at 2.56 and 2.59 Å", "O4 and O5": "1 Ca at 2.25 to 2.31 Å and 3 Gd at 2.25 to 2.29 Å", "O6 and O9": "5 Gd at 2.23 to 2.54 Å", "O7": "3 Gd (1 at 2.27, 1 at 2.32 and 1 at 2.33 Å) and 1 Ca at 2.49 Å", "O8": "1 Ca at 2.32 Å and 3 Gd (1 at 2.32, 1 at 2.33 and 1 at 2.40 Å)", "O10": "2 Gd at 2.22 and 2.25 Å and 2 Ca at 2.25 and 2.29 Å", "O11": "4 Gd at 2.22 to 2.31 Å", "O12": "5 Gd at 2.48 to 2.75 Å and 1 Ca at 2.55 Å"}, "shortest_distances_of_other_pairs_Å": {"Gd–Gd": 3.31, "Ca–Gd": 3.43, "Ca–Ca": 3.58}, "lowest_mixture_of_other_formulas": [{"formula": "Gd2O3", "space_group": "Ia-3", "share_of_atoms": 0.833, "formation_energy_eV_per_atom": -3.722, "structure_is_from": "the Materials Project"}, {"formula": "CaO", "space_group": "Fm-3m", "share_of_atoms": 0.167, "formation_energy_eV_per_atom": -3.219, "structure_is_from": "the Materials Project"}], "energy_above_that_mixture_meV_per_atom": 38}, "notes_on_the_results": {"notes": ["Through its 6 O, Ca1 shares edges with 1 Ca and 8 Gd, and corners with 1 Ca (Ca–O–Ca 113°) and 5 Gd. Through its 5 O, Ca2 shares edges with 3 Gd, and corners with 1 Ca (Ca–O–Ca 113°) and 8 Gd. Through its 5 to 7 O, each Gd shares a face with 0 to 1 Gd, edges with 1 to 3 Ca and 2 to 8 Gd, and corners with 0 to 3 Ca and 2 to 6 Gd.", "No other structure of this formula was found to lie lower.", "The magnetic order is undecided, since the lowest states are too close to rank with confidence.", "The band gap runs from the top of the valence bands at Γ in the majority spin to the bottom of the conduction bands at Γ in the other. The least direct gap within one spin lies at Γ."]}, "run_times": {"relaxation_and_ground_state": ["The learned potential PET-OMat, first guess at the structure, which DFT may not use (48 atoms): 12 s on 4 vCPUs (AMD EPYC).", "r²SCAN single point, 55 runs (spin-polarised): from 19 s (48 atoms, 18 k-points, light settings) to 2.8 min (48 atoms, 60 k-points) on 16 vCPUs, summing to 42 min.", "r²SCAN single point (96 atoms, 9 k-points, spin-polarised, light settings): 4 s on one H100 GPU.", "r²SCAN single point (96 atoms, 9 k-points, spin-polarised, light settings): 53 s on 4 vCPUs (AMD EPYC 9R05).", "r²SCAN relaxation (48 atoms, 18 k-points, spin-polarised, 5 steps): 5 s on one H100 GPU.", "r²SCAN single point with band energies (48 atoms, 60 k-points, bands at 94 k-points, spin-polarised): 12 s on one H100 GPU.", "r²SCAN single point with band energies (48 atoms, 60 k-points, bands at 7 k-points, spin-polarised): 3.4 min on 16 vCPUs (AMD EPYC).", "Together these used 12 vCPU-hours and 21 s of an H100."]}}